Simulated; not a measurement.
{"formula": "Mg4ZnO5", "space_group": "C2/m", "property": "point defect", "of": {"defect": "O vacancy", "site": ["O", "4i", 0.3974, 0, 0.1022]}, "method": {"name": "r²SCAN supercell at one k-point, searched from several starting structures in PBEsol, corrected for its size, and set against HSE06's band edges", "program": "VASP 6.6.1, with our DFT code for the band edges and the permittivity, and pydefect 0.10.1 for the correction", "known_error": "Seven anion vacancies' levels were 0.6 eV from measured ones on average; formation energies were 0.5 eV off for Schottky and Frenkel pairs, nearly all in halides, and a like calculation of neutral oxygen vacancies was 0.8 eV off."}, "notes": ["The remaining notes are on the crystal's structure and ground state.", "The gap in r²SCAN is typically 20 to 30% too narrow, by our tests."], "caution": "Some of these results are doubtful; see the notes after them.", "structure": {"cell": {"a": 9.89, "b": 2.984, "c": 7.304, "beta": 119.53}, "sites": [["Mg", "4i", 0.2017, 0, 0.7996], ["Mg", "4i", 0.4016, 0, 0.602], ["Zn", "2a", 0, 0, 0], ["O", "2c", 0, 0, 0.5], ["O", "4i", 0.2013, 0, 0.303], ["O", "4i", 0.3974, 0, 0.1022]], "relaxed_in": "r²SCAN", "starting_structure": "a calculated one from the Alexandria database"}, "values": {"host_band_gap_eV": 5.4, "stable_charges": [2, 1, 0], "further_charges_may_be_stable": true, "transition_levels": [{"charges": "+2/+1", "above_valence_band_eV": 2.54, "below_conduction_band_eV": 2.86}, {"charges": "+1/0", "above_valence_band_eV": 3.05, "below_conduction_band_eV": 2.35}], "formation_energy_with_fermi_level_at_valence_band_top_eV": {"+2": -2.84, "+1": -0.3, "0": 2.76}, "formation_energy_with_fermi_level_in_mid_gap_eV": 2.4, "growth_for_these_energies": {"favours_the_defect": "most", "chemical_potentials_from_elements_at_0_K_eV": {"O": -3.27}, "in_equilibrium_with": ["the phases into which the crystal would decompose, in its place", "elemental Zn", "solid ZnO from the Materials Project"]}, "opposite_growth": {"chemical_potentials_from_elements_at_0_K_eV": {"O": -1.1}, "in_equilibrium_with": ["the phases into which the crystal would decompose, in its place", "O₂ gas at 1000 K and 1 bar"], "adds_to_formation_energy_eV": 2.17}, "unpaired_electrons": {"+2": 0, "+1": 1, "0": 0}, "capture_of_a_carrier": {"charge_before": 2, "captures": "electron", "zero_phonon_line_eV": 2.86, "relaxation_energy_eV": 1.15, "mean_phonon_energy_meV": 61, "huang_rhys_factor": 18.9, "classical_barrier_to_nonradiative_capture_eV": 0.63, "emission_peak_if_radiative_eV": 1.7, "emission_width_at_300_K_eV": 0.69}}, "ground_state": {"method": "r²SCAN", "program": "our DFT code", "energy_above_hull_meV_per_atom": 18, "magnetic_order": "none"}, "notes_on_the_results": {"notes": ["Charges from +2 to 0 were calculated, in a supercell of 100 atoms whose images lie 9.9 Å apart. There, at one mean-value k-point, away from Γ, VASP relaxed eight defect structures with PBEsol, and then, with r²SCAN, the best at each charge that the defect held. A relaxation stops, often at its first step in the second functional, once it is predicted to gain under 4 meV more in the first or 8 meV in the second, and that gain is counted. One that runs out of steps may have up to 50 meV left. The size correction (after Kumagai and Oba) uses a static permittivity of 11.5 to 12.3 by axis. Of three sites it is on the one that is lowest at a charge of +2, by 0.41 and 0.66 eV in PBEsol. Its other charges were started only there, and on another site its levels may differ.", "Aligned by the mean electrostatic potential, HSE06's valence-band top lies 0.93 eV below r²SCAN's, and its conduction-band bottom 0.14 eV above r²SCAN's, whose gap is 4.33 eV with the supercell's settings. Unless it is said below, a deep level stays put while those edges move, so its depth changes by that edge's shift.", "At a charge of +2, its 4 nearest Mg (at first 2.10 Å away) move about 0.2 Å outwards, and its 2 nearest Zn (at first 2.14 Å away) move about 0.15 Å outwards. At a charge of +1, with one unpaired electron, its 4 nearest Mg (at first 2.10 Å away) move about 0.1 Å outwards, and its 2 nearest Zn (at first 2.14 Å away) move by under 0.05 Å on average. At a charge of 0, its 4 nearest Mg (at first 2.10 Å away) move about 0.05 Å outwards, and its 2 nearest Zn (at first 2.14 Å away) move about 0.25 Å inwards.", "These energies put the crystal 18 meV per atom above its competing phases of other formulas, which is within the functional's error, so it is taken as level with them, which narrows the chemical potentials' range or fixes them.", "At a charge of +2 the defect can capture an electron from the conduction-band bottom, which frees 2.86 eV. The atoms then move, by 2.0 amu^½ Å in mass-weighted distance, and give 1.15 eV to phonons, so the emission peaks at 1.70 eV. Of that relaxation, 0.43 eV is the correction for the cell's size, mostly for the ions' polarisation beyond it. The motion and its forces are only those within the cell. By the forces that set off that motion, the phonons' mean energy is 61 meV, and so the Huang–Rhys factor is 19. That makes the band 0.63 eV wide at half its height in the cold, and 0.69 eV at 300 K. The two states' parabolas cross 0.63 eV up, which is the classical barrier to capture without light. Any error in HSE06's gap passes into these energies. Stiff modes rule the phonons' mean energy, so the Huang–Rhys factor is a lower bound. In our tests in GaN, this method's emission peaks were 0.15 to 0.9 eV too low.", "No run was made at a negative charge, since the search stops where PBEsol shows no level of the defect's own for more electrons, so such a state isn't ruled out.", "O₂ is taken as no richer than at 1000 K and 1 bar, and all else is at 0 K. With the Fermi level less than 1.42 eV above the valence-band top its energy is below zero, so it would form until it had pushed the Fermi level back.", "HSE06 often makes so wide a gap too narrow, by a few tenths of an eV or, in the widest, by over 2 eV, so levels may lie further from one edge or both than is given, and one just inside the true gap may be missed. The edges' error also passes into the formation energies of charged states, and of those with a shallow or localised carrier."]}, "run_times": {"this_property": ["Our DFT code, r²SCAN single point (10 atoms, 108 k-points): 5 s on 4 vCPUs (Intel Xeon 6975P-C).", "Our DFT code, HSE06 single point with band energies (10 atoms, 81 k-points, bands at 4 k-points): 25 s on 16 vCPUs (AMD EPYC).", "Our DFT code, r²SCAN single point with band energies (10 atoms, 225 k-points, bands at 4 k-points): 6 s on 4 vCPUs (AMD EPYC 9R45).", "Our DFT code, r²SCAN DFPT Γ-point phonons, permittivity and Born charges with their ground state (10 atoms, 108 k-points, further k-points of its own for the field's response): 68 s on 4 vCPUs (Intel Xeon Platinum 8488C).", "pydefect, finite-size charge corrections, 10 runs: 2 to 3 s each on 4 vCPUs, summing to 21 s.", "Its runs, timed or not, include those on the perfect crystal, and any on an element, but not those behind its hull of competing phases."]}}